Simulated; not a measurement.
{"formula": "La2Rh3Al5", "space_group": "Ibam", "property": "orbital make-up of the electronic states", "method": {"name": "r²SCAN, with Löwdin's projections of the states", "program": "our DFT code", "known_error": "In our tests on 61 crystals, our DFT code and VASP agreed within 0.05 eV on a centre and 1 point on a share nine times in ten, but another choice of orbitals often changes a share by 10 to 60% of itself, and typically moves a centre by 0.1 eV, or by 0.3 for an early metal's d and 0.7 for a metal's p."}, "notes": ["Our DFT code projects the states on free atoms' orbitals, made orthogonal by Löwdin's method, and our own script averages over energy, so counts and shares are approximate.", "A shell's centre is the mean energy of the middle 80% of its filled states, over all its element's atoms, and its marks are the means around their 10% and 90% points. Its count includes its share of the bonds, so a formally empty shell has one too.", "Energies are from the Fermi level, and states are counted down to −12 eV, or −17 for La 5d and Al 3p. A shell may have gaps between its marks, so its centre is a mean and needn't be a level. Weight in a distant band can pull a mark far out, and the centre too.", "Densities of states are of both spins, and are converged to about 5%, except beside narrow peaks and in dips. Those at the Fermi level are averaged over about 0.1 eV, so beside a steep edge they take in its tail.", "The rest of the states lies in shells that aren't named, such as most elements' outer s, or in no orbital, as between the atoms. Most metals' empty p shells aren't projected on, so their neighbours' counts and shares take in part of that weight.", "The d shell of La is wide enough to take in part of the neighbours' states, so its weight in the filled states and at the Fermi level can be too high.", "The f shell of La is empty in the free atom, so its count is mixed in from other states, and its weight in the filled states and at the Fermi level depends much on the projection."], "values": {"filled_shells": {"La 5d": {"electrons_per_atom": 2.2, "centre_eV": -2.32, "lower_mark_eV": -5.6, "upper_mark_eV": -0.3}, "La 4f": {"electrons_per_atom": 0.2, "centre_eV": -1.71, "lower_mark_eV": -4.0, "upper_mark_eV": -0.2}, "Rh 4d": {"electrons_per_atom": 8.4, "centre_eV": -2.52, "lower_mark_eV": -4.0, "upper_mark_eV": -1.2}, "Al 3p": {"electrons_per_atom": 2.0, "centre_eV": -2.82, "lower_mark_eV": -7.5, "upper_mark_eV": -0.5}}, "states_at_the_fermi_level_per_eV_per_atom": 0.54, "mean_states_per_eV_per_atom_in_ranges_from_the_fermi_level": {"−1.5 to 0 eV": 0.64, "−0.3 to 0 eV": 0.54, "0 to 0.3 eV": 0.5, "0 to 1.5 eV": 0.47}, "shares_at_the_fermi_level_percent": {"Al 3p": 38, "La 5d": 27, "Rh 4d": 21, "La 4f": 3, "the rest": 12}, "states_at_the_fermi_level_per_eV_per_atom_of_its_element": {"La 5d": 0.73, "La 4f": 0.075, "Rh 4d": 0.38, "Al 3p": 0.41}}, "structure": {"cell": {"a": 10.36, "b": 12.795, "c": 5.774}, "sites": [["La", "8j", 0.2225, 0.3585, 0], ["Rh", "4a", 0, 0, 0.25], ["Rh", "8j", 0.0977, 0.6437, 0], ["Al", "4b", 0.5, 0, 0.25], ["Al", "8g", 0, 0.2082, 0.25], ["Al", "8j", 0.1642, 0.0872, 0]], "relaxed_in": "r²SCAN", "starting_structure": "a calculated one from the Alexandria database"}, "ground_state": {"method": "r²SCAN", "program": "our DFT code", "energy_above_hull_meV_per_atom": 59, "magnetic_order": "none"}, "notes_on_the_results": {"notes": ["Within 1.5 eV of the Fermi level the density of states, per eV and atom and averaged over about 0.1 eV, is highest (0.78) at −1.30 eV. Within 1.5 eV of the Fermi level it is lowest (0.37) at +0.35 eV."]}, "run_times": {"this_property": ["Our DFT code, r²SCAN single point with density of states (20 atoms, 7×7×7 k-mesh, 13×13×13 k-mesh for the density of states): 2.1 min on 16 vCPUs (AMD EPYC)."]}}